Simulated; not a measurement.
{"formula": "U2ReSi3", "space_group": "P6_3/mmc", "property": "relaxed structure and formation energy", "method": {"name": "r²SCAN", "program": "dft", "known_error": "On compounds of Pa to Cm in our tests, with or without rVV10, it missed over 50 measured formation enthalpies by 0.07 to 0.08 eV per atom and 147 volumes by 2.2% on average. Its competing phases and elements may have used any of our builds. Put on one zero, their energies agreed within 0.13 meV per atom in nine of ten, but about one magnetic run in fifty ended in another state."}, "notes": ["A learned potential took the relaxation's first steps, and DFT finished it. No distortion of lower symmetry was looked for, except any that an order of spins or orbitals brings, so the crystal may be unstable against one.", "The values with spin–orbit coupling rest on a further run, with no atom moved and the spins started along c. All the others leave it out. With Pa to Cm we haven't tested the coupling's effect on the formation energy against measurement, and it can differ much between functionals and between programs.", "The hull is built from a list of measured and predicted phases of these elements, in the same method. Most of those were relaxed by a learned potential and then loosely by DFT, which in a few left the potential's cell as it was.", "In our tests the cohesive energies of 22 transition metals missed by 0.4 eV per atom on average, and a compound carries its elements' errors in proportion.", "In our tests the cohesive energies of Th to Cm missed by up to 1 eV per atom.", "The states at the Fermi level are averaged over about 0.1 eV.", "The formation energy is relative to α-U, hcp Re and diamond Si.", "Our list of phases has no other structure of this formula, so none was compared.", "A partly filled 5f shell has several states in r²SCAN, and a calculation can end in one that is up to 0.1 eV per atom above the lowest, with another gap and another ranking of the magnetic orders. In our tests, r²SCAN's volumes for metals with moments on uranium ran from 4% too small to 7% too large.", "The moments on uranium are the spins alone, without the orbital moment, which opposes the spin and is usually as large or larger. The real moments on uranium, and their order, may be quite different, and in many such metals they vanish.", "Uranium has no stable isotope, so this crystal is radioactive.", "DFT can miss strong correlation in the 5f bands of uranium, so the real states at the Fermi level may be quite different.", "r²SCAN can give a metal moments that are too large, or that the real one lacks, and can choose the wrong order."], "caution": "Some of these results are doubtful; see the notes after them.", "values": {"formation_energy_eV_per_atom": -0.421, "energy_above_hull_meV_per_atom": 33, "cohesive_energy_eV_per_atom": 5.83, "band_gap_eV": 0.0, "states_at_fermi_level_per_eV_per_atom": 1.05, "unenhanced_sommerfeld_coefficient_mJ_per_K2_per_mol_of_atoms": 2.48, "density_g_per_cm3": 12.35, "volume_Å3_per_atom": 16.73, "magnetic_order": "ferromagnetic", "kind_of_order_is_decided_in_this_method": true, "net_moment_μB_per_formula_unit": 2.98, "formation_energy_with_spin_orbit_eV_per_atom": -0.432, "band_gap_with_spin_orbit_eV": 0.0, "states_at_fermi_level_with_spin_orbit_per_eV_per_atom": 1.27, "dimensions_of_bonding": 3, "is_polar": false, "nearest_neighbours_Å": {"U–U": 2.53, "Re–Si": 2.55}, "neighbours": {"U": "4 U (1 at 2.53 and 3 at 3.44 Å), 9 Si (6 at 2.97 and 3 at 3.16 Å) and 3 Re at 3.19 Å", "Re": "6 Si at 2.55 Å and 6 U at 3.19 Å", "Si": "2 Re at 2.55 Å, 4 Si (2 at 2.65 and 2 at 2.71 Å) and 6 U (4 at 2.97 and 2 at 3.16 Å) [distorted icosahedron]"}, "lowest_mixture_of_other_formulas": [{"formula": "U3Si5", "space_group": "P-62m", "share_of_atoms": 0.544, "formation_energy_eV_per_atom": -0.441, "structure_is_from": "our own calculations"}, {"formula": "U4Re7Si6", "space_group": "Im-3m", "share_of_atoms": 0.405, "formation_energy_eV_per_atom": -0.485, "structure_is_from": "the Materials Project"}, {"formula": "U2Si", "space_group": "C2/c", "share_of_atoms": 0.051, "formation_energy_eV_per_atom": -0.344, "structure_is_from": "our own calculations"}], "energy_above_that_mixture_meV_per_atom": 33}, "structure": {"cell": {"a": 5.366, "c": 8.05}, "sites": [["U", "4f", "1/3", "2/3", 0.0927], ["Re", "2a", 0, 0, 0], ["Si", "6h", 0.8315, 0.663, 0.25]], "relaxed_in": "r²SCAN", "before_relaxation": {"source": "a calculated one from the Alexandria database", "space_group": "P6_3/mmc", "cell": {"a": 5.372, "c": 8.068}, "sites": [["U", "4f", "1/3", "2/3", 0.0938], ["Re", "2a", 0, 0, 0], ["Si", "6h", 0.8299, 0.6598, 0.25]]}}, "notes_on_the_results": {"notes": ["The relaxed crystal is itself among the listed phases, one from Alexandria.", "Spin–orbit coupling's change in the states at the Fermi level is so large that it may come from a sharp peak in the density of states, and is then unreliable."]}, "run_times": {"relaxation_and_ground_state": ["The learned potential PET-OMat, first guess at the structure, which DFT may not use (12 atoms): 10 s on 4 vCPUs (AMD EPYC).", "r²SCAN single point, 7 runs (12 atoms): from 15 s (75 k-points, spin-polarised) to 63 s (245 k-points, spin-polarised, light settings) on 4 vCPUs (Intel Xeon), summing to 4.0 min.", "r²SCAN single point, 9 runs (spin-polarised): from 14 s (12 atoms, 486 k-points) to 5.2 min (48 atoms, 216 k-points) on 16 vCPUs, summing to 11 min.", "r²SCAN relaxation, 5 runs: from 43 s (12 atoms, 245 k-points, 8 steps) to 10 min (48 atoms, 54 k-points, spin-polarised, 6 steps) on 16 vCPUs (Intel Xeon), summing to 28 min.", "r²SCAN single point with band energies (12 atoms, 864 k-points, bands at 95 k-points, spin-polarised): 15 s on 16 vCPUs (AMD EPYC).", "r²SCAN single point with density of states (12 atoms, 144 k-points, 1,152-point k-mesh for the density of states, spin-polarised): 16 s on 16 vCPUs (Intel Xeon).", "r²SCAN+SOC single point with density of states (12 atoms, 144 k-points, 1,152-point k-mesh for the density of states): 70 s on 16 vCPUs (Intel Xeon).", "Together these used 11 vCPU-hours."]}}